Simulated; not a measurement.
{"formula": "K2UCl8", "space_group": "C2/m", "property": "refractive index and optical absorption", "method": {"name": "r²SCAN+rVV10 by independent particles, moved to HSE06's gap, without excitons, local fields, phonons or spin–orbit coupling", "program": "dft", "known_error": "In our tests on 54 crystals with direct gaps over 1.2 eV, it missed the refractive index measured below the gap by 3% on average, while Abbe numbers were about a quarter too high, and absorption near the edge was often only half the measured."}, "notes": ["The onsets share the error of HSE06's gap. In our three tests on gaps that end in an empty f level, HSE06 without spin–orbit coupling lay 0 to 1.1 eV above the measured optical gap.", "Coordinates of k are in the reciprocal axes of the conventional cell.", "The remaining notes are on the crystal's structure and ground state.", "In our tests against measurement, r²SCAN bound uranium's fluorides and chlorides too strongly, by 0.06 to 0.24 eV per atom, and most at its highest valences.", "Where empty 5f levels set the gap, that in r²SCAN+rVV10 can be far narrower than a hybrid functional's, and we haven't tested it against measurement.", "With spin–orbit coupling a gap in r²SCAN+rVV10 is usually too narrow, so it needn't be nearer the real one than the gap without."], "caution": "Some of these results are doubtful; see the notes after them.", "structure": {"cell": {"a": 8.288, "b": 17.96, "c": 6.032, "beta": 133.26}, "sites": [["K", "4g", 0, 0.2571, 0], ["U", "2c", 0, 0, 0.5], ["Cl", "4h", 0, 0.2811, 0.5], ["Cl", "4i", 0.3183, 0, 0.5475], ["Cl", "8j", 0.1754, 0.0978, 0.8938]], "relaxed_in": "r²SCAN+rVV10", "starting_structure": "a calculated one from the Alexandria database"}, "values": {"refractive_index_at_long_wavelengths": 2.0, "electronic_permittivity": 4.0, "refractive_index_at_589_nm": 1.64, "refractive_index_at_589_nm_by_polarisation": {"along b": 1.63, "at 5° from a": 1.71, "nearly perpendicular to the ab plane": 2.04}, "birefringence_at_long_wavelengths": 0.247, "birefringence_at_589_nm": 0.414, "abbe_number": null, "onset_of_direct_absorption_at_1_per_μm_eV": 1.89, "onset_above_band_gap_eV": 0.4, "onset_of_direct_absorption_at_10_per_μm_eV": 1.96, "direct_absorption_at_589_nm_per_μm": 14, "efficiency_of_an_ideal_solar_cell_0.5_μm_thick_by_direct_absorption_percent": 21.3}, "ground_state": {"method": "r²SCAN+rVV10", "program": "dft", "energy_above_hull_meV_per_atom": 81, "magnetic_order": "none"}, "notes_on_the_results": {"notes": ["Every transition is moved up by 1.12 eV, which makes the least direct gap 1.51 eV, as in HSE06. That is also its band gap, to within 0.02 eV.", "The transition across r²SCAN+rVV10's least direct gap, at a point near k = (0.4, 1, −0.17), is forbidden or nearly so: its Kane energy 2|p|²/m is under 0.01 eV. No transition at that point up to 3.0 eV higher has a mean Kane energy of 1 eV.", "Direct absorption that is under 1 per μm, but can still matter in a thick piece, begins at the least direct gap of 1.51 eV.", "Some polarisation reaches 1 per μm at 1.52 eV, but from 1.64 to 1.88 eV none does, and only at 1.95 eV do they all. The first polarisation lies along b and the last along a, 90° apart. In between, the strongest absorption falls back to 0.10 per μm, at 1.84 eV.", "Up to 9 eV, the mean ε₂, smoothed by 0.1 eV, has 7 peaks, of which the lowest in energy and the most prominent are 2.4 at 2.0 eV, 4.7 at 2.7 eV, 3.4 at 3.6 eV and 3.6 at 6.6 eV.", "Light of 589 nm lies above the direct gap, so the index there is the real part of a complex one, which we haven't tested and which can change fast with the wavelength. The mean index rises by 0.0943 from 656 to 486 nm, for an Abbe number of 6.8, which doesn't count, since the crystal absorbs at or near those wavelengths.", "Sunlight (AM1.5G) offers 29.2 mA/cm² above the band gap of 1.49 eV, of which a film 500 nm thick on a mirror, with no reflection at its front, absorbs 19.6. With only the radiative loss of a perfect absorber with that gap, a film's efficiency would be 21.3%. That is as uncertain as the absorption near the edge.", "The shift exceeds the gap that it corrects, so the strength of the absorption near the edge is uncertain. With an empty 5f shell, the real absorption can begin far under HSE06's gap. UO₃'s begins about 1 eV under it (Wei et al., Chem. Sci. 16, 6744, 2025), and uranyl salts absorb from 2.5 eV (Skrodzki et al., Sci. Rep. 8, 11629, 2018), though our HSE06 gives UO₂F₂ a gap of 5.0 eV. If p, d or f levels of uranium form a band edge, spin–orbit coupling mixes them, which can brighten a weak or forbidden transition, though not one that parity forbids, and can shrink the spread between polarisations. r²SCAN+rVV10 misplaces the f levels of uranium, so the transitions from or to them are unreliable.", "Spin–orbit coupling, which is left out, narrows the least direct gap by 0.24 eV, and may move the onsets by as much.", "A weaker band lies below the main absorption, and the onset at 1 per μm may be either's.", "The remaining notes are on the crystal's structure and ground state.", "The crystal's relaxation began in space group P-1 with 11 atoms in the primitive cell, and ended within 0.03 Å of the higher symmetry of space group C2/m."]}, "run_times": {"this_property": ["HSE06 single point with band energies (11 atoms, 64 k-points, bands at 6 k-points): 3.0 min on 32 vCPUs (Intel Xeon).", "r²SCAN+rVV10 single point with independent-particle optics (11 atoms, 120 k-points, 60-point k-mesh for the optics, 114 bands, k·p interpolation between the k-points): 39 s on 16 vCPUs (Intel Xeon).", "r²SCAN+rVV10 single point with independent-particle optics (11 atoms, 120 k-points, 1 k-point for the optics, 27 empty bands): 19 s on 16 vCPUs (AMD EPYC).", "Together these used 1.8 vCPU-hours."]}}